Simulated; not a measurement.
{"formula": "Cu2PdGe", "space_group": "Fmmm", "property": "band gap", "method": {"name": "HSE06, without phonons or spin–orbit coupling", "program": "dft", "known_error": "In our tests HSE06 closed several narrow gaps, of up to 0.3 eV, and an optical one of 0.75 eV. A zero can also be false where the real crystal has a lower symmetry."}, "structure": {"cell": {"a": 6.947, "b": 7.697, "c": 7.948}, "sites": [["Cu", "8f", 0.25, 0.25, 0.25], ["Cu", "8i", 0, 0, 0.225], ["Pd", "8g", 0.2917, 0, 0], ["Ge", "8h", 0, 0.2275, 0]], "relaxed_in": "r²SCAN", "starting_structure": "a calculated one from the Alexandria database"}, "values": {"band_gap_eV": 0.0}, "ground_state": {"method": "r²SCAN", "program": "dft", "energy_above_hull_meV_per_atom": 86, "band_gap_eV": 0.0, "magnetic_order": "none"}, "run_times": {"this_property": ["HSE06 single point with band energies (8 atoms, 128 k-points, bands at 10 k-points): 25 s on 16 vCPUs (Intel Xeon)."]}}